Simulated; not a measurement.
{"formula": "Cr2FeNi", "space_group": "Pmmm", "property": "magnetic ground state among collinear orders", "method": {"name": "r²SCAN", "program": "dft", "known_error": "On metals of V to Ni other than oxides and halides in our tests, it told rightly whether a magnet has a net moment or is an antiferromagnet in 82 of 96, made strong magnets' net moments 14% too large on average, and gave moments to 13 of 22 that have no magnetic order. Its competing phases and elements may have used any of our builds. Put on one zero, their energies agreed within 0.13 meV per atom in nine of ten, but about one magnetic run in fifty ended in another state."}, "notes": ["The moments are spins alone, and a site's is that within a sphere whose radius is about 0.4 of its atom's shortest bond.", "A label such as Cr2 counts that element's sites, in the structure's order.", "Moments that are too large can reverse the polarisation's sign, as they do in iron.", "r²SCAN puts the magnetic metals Cr, Fe and Co too low in energy beside many of their compounds, so one that has been made can seem unstable, most of all where that element is among its competing phases.", "In our tests r²SCAN made most magnetic metals' net moments too large, a few by over half. A weak moment can be several times too large, and even a large one may not be real.", "r²SCAN's large moments on Cr made several metals' volumes over 5% too large in our tests."], "caution": "Some of these results are doubtful; see the notes after them.", "values": {"magnetic_order": "ferrimagnetic", "kind_of_order_is_decided_in_this_method": true, "net_moment_μB_per_formula_unit": 3.63, "magnetisation_T": 0.85, "site_moments_μB": {"Cr2": 2.82, "Cr1": -2.67, "Fe": 2.98, "Ni": 0.63}, "spin_polarisation_at_fermi_level_percent": -57, "list_of_orders": [{"order": "the ground state's order (spins opposed in all of the Cr–Cr pairs at 2.52 Å, half of the Cr–Fe pairs at 2.66 Å, none of the Cr–Cr pairs at 3.94 Å and none of the Fe–Fe pairs at 3.94 Å)", "energy_meV_per_magnetic_atom": -211}, {"order": "spins opposed in all of the Cr–Cr pairs at 2.52 Å, half of the Cr–Fe pairs at 2.66 Å, all of the Cr–Cr pairs at 3.94 Å and all of the Fe–Fe pairs at 3.94 Å", "energy_meV_per_magnetic_atom": -169}, {"order": "spins opposed in half of the Cr–Cr pairs at 2.52 Å, half of the Cr–Fe pairs at 2.66 Å, all of the Cr–Cr pairs at 3.94 Å and all of the Fe–Fe pairs at 3.94 Å", "energy_meV_per_magnetic_atom": -5.8}, {"order": "Cr opposed to Fe (spins opposed in none of the Cr–Cr pairs at 2.52 Å, all of the Cr–Fe pairs at 2.66 Å, none of the Cr–Cr pairs at 3.94 Å and none of the Fe–Fe pairs at 3.94 Å) (1.1 μB on Cr)", "energy_meV_per_magnetic_atom": 0}]}, "structure": {"cell": {"a": 3.367, "b": 3.738, "c": 3.943}, "sites": [["Cr", "1a", 0, 0, 0], ["Cr", "1f", 0.5, 0.5, 0], ["Fe", "1d", 0.5, 0, 0.5], ["Ni", "1g", 0, 0.5, 0.5]], "relaxed_in": "r²SCAN", "starting_structure": "a calculated one from the Alexandria database"}, "ground_state": {"method": "r²SCAN", "program": "dft", "energy_above_hull_meV_per_atom": 178}, "notes_on_the_results": {"notes": ["By their coarse meshes of k-points, the list's energies can be several meV off.", "The polarisation is averaged over about 0.1 eV, and is negative since it favours the minority spin.", "The crystal's relaxation began in space group P4/mmm with 4 atoms in the primitive cell, and didn't keep that symmetry.", "Spins are opposed in all of the Cr1–Cr2 pairs at 2.52 Å and in none of the Fe–Ni pairs at 2.52 Å.", "This is the lowest state found from 27 collinear starts. The list's distances and energies, per Cr or Fe or Ni atom, are from rougher runs with fewer k-points, on one structure from earlier in the search, far from the final one. With the two compared states relaxed and with the full k-points, this state lies 145 meV per Cr or Fe or Ni atom below the state whose large Fe spins are parallel. The list leaves out further states, from +44 up.", "In the relaxed state with parallel spins, an ion's moment is under half of its size here, so that difference isn't a coupling of the spins."]}}